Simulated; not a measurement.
{"formula": "Ag2CuBr3", "space_group": "P3m1", "property": "band gap", "method": {"name": "HSE06, without phonons or spin–orbit coupling, but for the values that name the coupling", "program": "dft", "known_error": "In our tests on 80 compounds of Cu or Ag, HSE06 missed the measured gap by 0.35 eV on average, and was usually too narrow."}, "notes": ["The remaining notes are on the crystal's structure and ground state.", "r²SCAN binds monovalent Cu in halides too weakly against divalent Cu and the metal, by 0.3 to 0.5 eV for each Cu atom in our tests against measurement. So it makes the real CuCl, CuBr and CuI unstable, and halides with less Cu too stable."], "structure": {"cell": {"a": 4.088, "c": 10.981}, "sites": [["Ag", "1a", 0, 0, 0], ["Ag", "1b", "1/3", "2/3", 0.3565], ["Cu", "1c", "2/3", "1/3", 0.6616], ["Br", "1a", 0, 0, 0.2378], ["Br", "1b", "1/3", "2/3", 0.5948], ["Br", "1c", "2/3", "1/3", 0.8814]], "relaxed_in": "r²SCAN+rVV10", "starting_structure": "a calculated one from the Alexandria database"}, "values": {"band_gap_eV": 1.96, "gap_type": "direct", "valence_top_at": "Γ", "conduction_bottom_at": "Γ", "least_direct_gap_eV": 1.96, "band_gap_with_spin_orbit_eV": 1.95}, "ground_state": {"method": "r²SCAN+rVV10", "program": "dft", "energy_above_hull_meV_per_atom": 79, "band_gap_eV": 0.66, "magnetic_order": "none"}, "notes_on_the_results": {"notes": ["The gap with spin–orbit coupling is HSE06's, less the 0.01 eV that the coupling takes from the gap in r²SCAN on this structure."]}, "run_times": {"this_property": ["HSE06 single point with band energies (6 atoms, 144 k-points, bands at 1 k-point): 45 s on 16 vCPUs (AMD EPYC).", "r²SCAN single point, 2 runs (6 atoms): 8 s (72 k-points) and 12 s (243 k-points) on 4 vCPUs (Intel Xeon).", "r²SCAN single point with band energies, 2 runs (6 atoms, 144 k-points): 10 s (bands at 4 k-points) and 23 s (bands at 122 k-points) on 4 vCPUs (Intel Xeon).", "r²SCAN+SOC single point with band energies (6 atoms, 144 k-points, with a search for the band edges over many further k-points): 21 s on 16 vCPUs (Intel Xeon).", "Together these used 21 vCPU-minutes.", "Of these, the runs added for a study of the band edges with spin–orbit coupling (methods run: r²SCAN, r²SCAN+SOC) used 9.1 vCPU-minutes.", "A calculation may also rest on runs that weren't added for it."]}}